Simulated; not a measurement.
{"material": "Nb(110) on HfSi₂(101) (C49 structure)", "family": "metal films on ceramics with which they would react", "design": {"metal": "Nb(110)", "substrate": "HfSi2(101)"}, "interface": "Nb(110) on HfSi₂(101) (C49 structure)", "metal_structure": "bcc", "model": "A clean film on a clean face, at 0 K. It is strained to a common cell with at least six of its atoms to a layer, and never to a smaller one or a multiple of that, even where the two lattices match, so it usually meets the face at many different sites. The work of adhesion is the work to part them, or twice the metal's surface energy if that is less. The contact angle follows from it by the Young–Dupré equation.", "method": "r²SCAN+rVV10 with PAW at 450 eV, in the DFT code. The learned potential PET-MAD searched for the face's reconstruction and the film's placing, and DFT relaxed the lowest that it found, with the ceramic's lower half held and the film's outer layers rigid. There is no dipole correction. Each material's crystal and surface energy, and an insulator's band edges, were calculated once beforehand, and aren't among this design's timed runs.", "check_against_measurements": {"summary": "This method failed its check. On 45 pairs that would react, changes in the work of adhesion were 1.3 J/m² from those of liquid drops, mostly read at second hand, where 0.45 was allowed and predicting none gives 0.94. Under half of the large changes had the right sign. The drops' works were divided by 0.78, for temperature. A real drop lies on the products of its reaction, while this film lies on the unreacted crystal. The angle was not scored, and the height and any barrier are unchecked.", "properties": {}}, "known_limit": "The work to part is the strained film's, while the metal's surface energy is the unstrained one. The contact angle, the cap on the work of adhesion and any interface energy therefore mix the two, and may be biased where the strain changes the film's area by over 5%, as it does in this cell. The size of that bias wasn't calculated.", "work_of_adhesion_J_per_m2": 3.62, "work_to_part_J_per_m2": 3.62, "work_to_part_before_sides_relax_J_per_m2": 4.24, "work_to_part_by_PET_MAD_J_per_m2": 3.21, "given_back_as_sides_relax_J_per_m2": {"film": 0.3, "ceramic": 0.32}, "contact_angle_degrees": 63, "metal_surface_energy_J_per_m2": 2.48, "ceramic_surface_energy_mean_of_both_faces_J_per_m2": 1.95, "first_layer_above_highest_ceramic_atom_angstrom": 1.69, "first_layer_to_nearest_ceramic_atom": {"Nb–Hf": {"least_angstrom": 2.61, "mean_angstrom": 3.16, "film_atoms": 18, "film_atoms_near_the_least": 5, "near_means_within_angstrom": 0.35}, "Nb–Si": {"least_angstrom": 2.5, "mean_angstrom": 2.66, "film_atoms": 18, "film_atoms_near_the_least": 14, "near_means_within_angstrom": 0.35}}, "in_the_top_angstrom_of_a_cell_of_the_bare_face": "4 Si and 2 Hf", "area_angstrom2": 149.7, "film_principal_strains": [0.0424, 0.039], "angle_as_laid_between_film_shortest_in_plane_bond_and_face_shortest_repeat_degrees": 15.7, "k_mesh": [3, 2, 1], "crystals": ["HfSi₂ is indexed in Cmcm, with a = 3.652 Å, b = 14.527 Å, c = 3.636 Å, as DFT relaxed it. It started from the Crystallography Open Database's entry 1538646, which PET-MAD relaxed first."], "structure_relaxed_by_PET_MAD": {"cell_angstrom": [[10.306, 0.0, 0.0], [0.0, 14.527, 0.0], [0.0, 0.0, 27.681]], "elements": ["Hf", "Hf", "Hf", "Hf", "Si", "Si", "Si", "Si", "Si", "Si", "Si", "Si", "Hf", "Hf", "Si", "Si", "Si", "Si", "Hf", "Hf", "Si", "Si", "Si", "Si", "Hf", "Hf", "Hf", "Hf", "Si", "Si", "Si", "Si", "Si", "Si", "Si", "Si", "Hf", "Hf", "Hf", "Hf", "Si", "Si", "Si", "Si", "Si", "Si", "Si", "Si", "Hf", "Hf", "Hf", "Hf", "Si", "Si", "Si", "Si", "Si", "Si", "Si", "Si", "Hf", "Hf", "Hf", "Hf", "Si", "Si", "Si", "Si", "Si", "Si", "Si", "Si", "Hf", "Hf", "Si", "Si", "Si", "Si", "Hf", "Hf", "Si", "Si", "Si", "Si", "Nb", "Nb", "Nb", "Nb", "Nb", "Nb", "Nb", "Nb", "Nb", "Nb", "Nb", "Nb", "Nb", "Nb", "Nb", "Nb", "Nb", "Nb", "Nb", "Nb", "Nb", "Nb", "Nb", "Nb", "Nb", "Nb", "Nb", "Nb", "Nb", "Nb", "Nb", "Nb", "Nb", "Nb", "Nb", "Nb", "Nb", "Nb", "Nb", "Nb", "Nb", "Nb", "Nb", "Nb", "Nb", "Nb", "Nb", "Nb", "Nb", "Nb", "Nb", "Nb", "Nb", "Nb", "Nb", "Nb", "Nb", "Nb", "Nb", "Nb", "Nb", "Nb", "Nb", "Nb", "Nb", "Nb", "Nb", "Nb", "Nb", "Nb", "Nb", "Nb"], "positions_angstrom": [[0.655, 8.735, 5.807], [5.808, 8.735, 5.807], [3.231, 13.056, 5.807], [8.384, 13.056, 5.807], [0.662, 13.846, 5.5], [5.815, 13.846, 5.5], [3.239, 7.946, 5.5], [8.392, 7.946, 5.5], [0.725, 3.735, 5.818], [5.878, 3.735, 5.818], [3.301, 3.53, 5.82], [8.454, 3.53, 5.82], [1.899, 1.503, 6.955], [7.052, 1.503, 6.955], [1.894, 6.382, 6.636], [7.047, 6.382, 6.636], [1.949, 10.889, 6.901], [7.102, 10.889, 6.901], [4.474, 5.761, 6.955], [9.627, 5.761, 6.955], [4.47, 0.881, 6.636], [9.623, 0.881, 6.636], [4.525, 10.902, 6.9], [9.678, 10.902, 6.9], [3.26, 8.751, 8.207], [8.413, 8.751, 8.207], [0.684, 13.039, 8.206], [5.837, 13.039, 8.206], [3.286, 13.832, 8.241], [8.439, 13.832, 8.241], [0.71, 7.957, 8.241], [5.863, 7.957, 8.241], [3.227, 3.634, 8.236], [8.38, 3.634, 8.236], [0.65, 3.629, 8.235], [5.803, 3.629, 8.235], [4.534, 1.532, 9.508], [9.687, 1.532, 9.508], [1.958, 5.732, 9.508], [7.11, 5.732, 9.508], [4.534, 6.486, 9.508], [9.687, 6.486, 9.508], [1.958, 0.777, 9.508], [7.11, 0.777, 9.508], [4.534, 10.891, 9.508], [9.687, 10.891, 9.508], [1.958, 10.899, 9.508], [7.11, 10.899, 9.508], [0.652, 8.714, 10.84], [5.779, 8.724, 10.823], [3.237, 13.102, 10.824], [8.363, 13.063, 10.814], [0.574, 13.905, 10.801], [5.78, 13.944, 10.81], [3.156, 7.821, 10.821], [8.338, 7.894, 10.799], [0.659, 3.626, 10.786], [5.817, 3.632, 10.883], [3.231, 3.642, 10.85], [8.408, 3.621, 10.852], [1.865, 1.427, 12.068], [7.186, 1.532, 12.24], [4.444, 5.768, 12.233], [9.754, 5.81, 12.048], [1.819, 6.646, 13.031], [7.112, 6.329, 12.493], [4.552, 1.007, 12.414], [9.612, 0.431, 13.018], [2.158, 10.879, 11.822], [7.036, 10.89, 12.065], [4.573, 10.933, 11.994], [9.456, 10.865, 11.919], [3.194, 8.939, 13.132], [8.358, 8.743, 13.204], [3.141, 14.067, 13.611], [8.451, 12.66, 13.542], [3.113, 3.518, 13.29], [8.536, 3.736, 13.292], [0.821, 12.678, 13.088], [5.767, 13.043, 13.185], [0.621, 9.882, 13.45], [5.671, 8.045, 13.534], [0.674, 3.596, 13.164], [5.91, 3.792, 13.346], [9.971, 2.268, 15.077], [7.223, 3.052, 15.388], [4.41, 4.016, 15.408], [1.585, 4.92, 15.121], [8.971, 5.622, 15.091], [6.231, 6.209, 15.244], [3.484, 7.14, 15.241], [0.523, 7.946, 15.129], [7.755, 8.695, 15.784], [5.006, 9.719, 15.422], [2.143, 10.488, 15.466], [9.603, 11.138, 15.372], [6.811, 11.925, 15.521], [3.868, 12.797, 15.642], [0.877, 13.959, 15.428], [8.151, 14.499, 15.337], [5.417, 0.745, 15.169], [2.691, 1.694, 15.216], [0.391, 0.778, 17.542], [7.836, 1.519, 17.592], [4.962, 2.323, 17.582], [2.077, 3.213, 17.524], [9.582, 3.953, 17.477], [6.719, 4.732, 17.596], [3.823, 5.607, 17.576], [0.992, 6.383, 17.502], [8.489, 7.073, 17.618], [5.546, 7.938, 17.627], [2.706, 8.754, 17.574], [10.201, 9.543, 17.601], [7.312, 10.435, 17.702], [4.426, 11.167, 17.695], [1.527, 12.056, 17.628], [9.016, 12.864, 17.607], [6.119, 13.677, 17.634], [3.246, 14.524, 17.613], [10.145, 2.338, 19.851], [7.282, 3.145, 19.851], [4.419, 3.952, 19.851], [1.556, 4.759, 19.851], [9.0, 5.566, 19.851], [6.137, 6.373, 19.851], [3.274, 7.18, 19.851], [0.411, 7.987, 19.851], [7.854, 8.794, 19.851], [4.992, 9.601, 19.851], [2.129, 10.408, 19.851], [9.572, 11.215, 19.851], [6.709, 12.022, 19.851], [3.847, 12.829, 19.851], [0.984, 13.636, 19.851], [8.427, 14.444, 19.851], [5.564, 0.724, 19.851], [2.702, 1.531, 19.851], [0.411, 0.724, 22.181], [7.854, 1.531, 22.181], [4.992, 2.338, 22.181], [2.129, 3.145, 22.181], [9.572, 3.952, 22.181], [6.709, 4.759, 22.181], [3.847, 5.566, 22.181], [0.984, 6.373, 22.181], [8.427, 7.18, 22.181], [5.564, 7.987, 22.181], [2.702, 8.794, 22.181], [10.145, 9.601, 22.181], [7.282, 10.408, 22.181], [4.419, 11.215, 22.181], [1.556, 12.022, 22.181], [9.0, 12.829, 22.181], [6.137, 13.636, 22.181], [3.274, 14.444, 22.181]]}, "structure_relaxed_by_DFT": {"cell_angstrom": [[10.306, 0.0, 0.0], [0.0, 14.527, 0.0], [0.0, 0.0, 27.681]], "elements": ["Hf", "Hf", "Hf", "Hf", "Si", "Si", "Si", "Si", "Si", "Si", "Si", "Si", "Hf", "Hf", "Si", "Si", "Si", "Si", "Hf", "Hf", "Si", "Si", "Si", "Si", "Hf", "Hf", "Hf", "Hf", "Si", "Si", "Si", "Si", "Si", "Si", "Si", "Si", "Hf", "Hf", "Hf", "Hf", "Si", "Si", "Si", "Si", "Si", "Si", "Si", "Si", "Hf", "Hf", "Hf", "Hf", "Si", "Si", "Si", "Si", "Si", "Si", "Si", "Si", "Hf", "Hf", "Hf", "Hf", "Si", "Si", "Si", "Si", "Si", "Si", "Si", "Si", "Hf", "Hf", "Si", "Si", "Si", "Si", "Hf", "Hf", "Si", "Si", "Si", "Si", "Nb", "Nb", "Nb", "Nb", "Nb", "Nb", "Nb", "Nb", "Nb", "Nb", "Nb", "Nb", "Nb", "Nb", "Nb", "Nb", "Nb", "Nb", "Nb", "Nb", "Nb", "Nb", "Nb", "Nb", "Nb", "Nb", "Nb", "Nb", "Nb", "Nb", "Nb", "Nb", "Nb", "Nb", "Nb", "Nb", "Nb", "Nb", "Nb", "Nb", "Nb", "Nb", "Nb", "Nb", "Nb", "Nb", "Nb", "Nb", "Nb", "Nb", "Nb", "Nb", "Nb", "Nb", "Nb", "Nb", "Nb", "Nb", "Nb", "Nb", "Nb", "Nb", "Nb", "Nb", "Nb", "Nb", "Nb", "Nb", "Nb", "Nb", "Nb", "Nb"], "positions_angstrom": [[0.655, 8.735, 5.807], [5.808, 8.735, 5.807], [3.231, 13.056, 5.807], [8.384, 13.056, 5.807], [0.662, 13.846, 5.5], [5.815, 13.846, 5.5], [3.239, 7.946, 5.5], [8.392, 7.946, 5.5], [0.725, 3.735, 5.818], [5.878, 3.735, 5.818], [3.301, 3.53, 5.82], [8.454, 3.53, 5.82], [1.899, 1.503, 6.955], [7.052, 1.503, 6.955], [1.894, 6.382, 6.636], [7.047, 6.382, 6.636], [1.949, 10.889, 6.901], [7.102, 10.889, 6.901], [4.474, 5.761, 6.955], [9.627, 5.761, 6.955], [4.47, 0.881, 6.636], [9.623, 0.881, 6.636], [4.525, 10.902, 6.9], [9.678, 10.902, 6.9], [3.26, 8.751, 8.207], [8.413, 8.751, 8.207], [0.684, 13.039, 8.206], [5.837, 13.039, 8.206], [3.286, 13.832, 8.241], [8.439, 13.832, 8.241], [0.71, 7.957, 8.241], [5.863, 7.957, 8.241], [3.227, 3.634, 8.236], [8.38, 3.634, 8.236], [0.65, 3.629, 8.235], [5.803, 3.629, 8.235], [4.534, 1.532, 9.508], [9.687, 1.532, 9.508], [1.958, 5.732, 9.508], [7.11, 5.732, 9.508], [4.534, 6.486, 9.508], [9.687, 6.486, 9.508], [1.958, 0.777, 9.508], [7.11, 0.777, 9.508], [4.534, 10.891, 9.508], [9.687, 10.891, 9.508], [1.958, 10.899, 9.508], [7.11, 10.899, 9.508], [0.656, 8.716, 10.852], [5.775, 8.725, 10.828], [3.23, 13.104, 10.838], [8.379, 13.062, 10.815], [0.579, 13.934, 10.84], [5.793, 13.901, 10.792], [3.168, 7.817, 10.841], [8.339, 7.892, 10.789], [0.672, 3.634, 10.759], [5.83, 3.632, 10.838], [3.243, 3.647, 10.823], [8.405, 3.616, 10.824], [1.911, 1.454, 12.068], [7.197, 1.522, 12.184], [4.501, 5.762, 12.217], [9.769, 5.804, 12.054], [1.86, 6.669, 12.863], [7.145, 6.352, 12.455], [4.594, 0.948, 12.308], [9.668, 0.449, 12.883], [2.158, 10.869, 11.826], [7.045, 10.871, 12.129], [4.581, 10.934, 12.042], [9.462, 10.864, 11.904], [3.206, 8.948, 13.162], [8.386, 8.725, 13.19], [3.166, 14.086, 13.595], [8.46, 12.702, 13.495], [3.095, 3.57, 13.267], [8.519, 3.721, 13.255], [0.832, 12.659, 13.115], [5.774, 13.042, 13.201], [0.623, 9.857, 13.419], [5.691, 8.035, 13.525], [0.658, 3.606, 13.136], [5.836, 3.632, 13.314], [10.006, 2.251, 15.021], [7.251, 3.042, 15.328], [4.42, 4.044, 15.365], [1.566, 4.949, 15.062], [8.968, 5.625, 15.037], [6.247, 6.2, 15.239], [3.472, 7.13, 15.218], [0.494, 7.941, 15.095], [7.711, 8.696, 15.707], [5.002, 9.788, 15.335], [2.142, 10.546, 15.413], [9.607, 11.138, 15.323], [6.868, 11.894, 15.457], [3.928, 12.789, 15.592], [0.936, 13.995, 15.381], [8.186, 14.535, 15.293], [5.457, 0.792, 15.137], [2.704, 1.726, 15.2], [0.386, 0.802, 17.456], [7.852, 1.535, 17.509], [4.97, 2.336, 17.503], [2.089, 3.235, 17.462], [9.595, 3.958, 17.422], [6.733, 4.745, 17.519], [3.835, 5.608, 17.495], [0.992, 6.373, 17.392], [8.499, 7.075, 17.52], [5.562, 7.947, 17.551], [2.702, 8.774, 17.484], [10.188, 9.547, 17.511], [7.301, 10.425, 17.595], [4.426, 11.177, 17.598], [1.557, 12.074, 17.528], [9.02, 12.875, 17.518], [6.127, 13.697, 17.548], [3.236, 14.541, 17.517], [10.151, 2.346, 19.704], [7.288, 3.153, 19.704], [4.426, 3.96, 19.704], [1.563, 4.767, 19.704], [9.006, 5.574, 19.704], [6.143, 6.381, 19.704], [3.281, 7.188, 19.704], [0.418, 7.995, 19.704], [7.861, 8.802, 19.704], [4.998, 9.609, 19.704], [2.136, 10.416, 19.704], [9.579, 11.223, 19.704], [6.716, 12.03, 19.704], [3.853, 12.837, 19.704], [0.99, 13.644, 19.704], [8.434, 14.452, 19.704], [5.571, 0.732, 19.704], [2.708, 1.539, 19.704], [0.418, 0.732, 22.034], [7.861, 1.539, 22.034], [4.998, 2.346, 22.034], [2.136, 3.153, 22.034], [9.579, 3.96, 22.034], [6.716, 4.767, 22.034], [3.853, 5.574, 22.034], [0.99, 6.381, 22.034], [8.434, 7.188, 22.034], [5.571, 7.995, 22.034], [2.708, 8.802, 22.034], [10.151, 9.609, 22.034], [7.288, 10.416, 22.034], [4.426, 11.223, 22.034], [1.563, 12.03, 22.034], [9.006, 12.837, 22.034], [6.143, 13.644, 22.034], [3.281, 14.452, 22.034]]}, "notes_on_the_results": {"warnings": ["Relaxed from where they part, the two sides would give 3.68 J/m². The work to part is less, since a side lies lower when it's relaxed as it was first made.", "By PET-MAD's energies of known phases, these two would react, by 0.45 eV an atom. This is their contact before any new phase has grown."]}, "run_times": ["search of a film's placings with PET-MAD (156 atoms): 97 s on 16 vCPUs (Intel Xeon).", "r²SCAN+rVV10 relaxation of a slab, 5 runs (72 to 156 atoms): 111 to 1,083 s each on 16 vCPUs (Intel Xeon)."]}